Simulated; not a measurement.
{"material": "amorphous B₀.₅Sc₀.₅O₁.₂₉N₀.₁₄ on 4H-SiC", "family": "amorphous insulators on GaN and silicon carbide", "design": {"channel": "4H-SiC", "host": "Sc", "guest": "B", "share": 0.5, "nitrogen": 0.1}, "what": "band alignment of amorphous B₀.₅Sc₀.₅O₁.₂₉N₀.₁₄ on 4H-SiC(0001)", "method": "The line-up is the mean of 10 stacks in r²SCAN, and the insulator's edges are the median of 6 vibrating cells in dielectric-dependent PBE0. All were quenched with the learned potential PET-MAD. The channel's edges are HSE06's, with spin–orbit coupling. The code is our DFT code, but for the channel's lattice and spin–orbit shift and the permittivity, which are VASP's. The interfaces are abrupt, with no interlayer. A stack has a gap if r²SCAN gives it over 0.3 eV at its one k-point. The others are averaged in, and the barriers are unsound if they are the majority. The optical permittivity is from r²SCAN in VASP.", "check_against_measurements": {"summary": "Barriers for holes were compared with 18 photoemission values from three groups, mostly of simple oxides on GaN. A change of insulator within one group's values was 0.63 eV off, against 1.03 eV for predicting no change, but among the metal oxides alone it was hardly better than predicting no change. Barriers for electrons failed the same check (1.6 eV off, no better than no change), and oxynitrides, the interface's own dipole and the other properties are unchecked.", "properties": {"barrier for holes": {"bar": "missed, with an error in a change of 0.63 eV, where 0.5 was allowed and predicting no change gives 1.03", "least_change_taken_as_resolved": "0.65 eV"}}, "failed": {"barrier for electrons": "an error in a change of 1.63 eV, against a bar of 0.50 and 1.60 for predicting no change"}}, "known_limit": "Against 12 measured cases on GaN and SiC, ten of this method's conduction edges were within about 0.8 eV, as often high as low. MgO's was about 3 eV too low, and that of an oxide of Al and Ti 1.5 eV too high. So a change in the barrier for electrons between insulators was no better than predicting none.", "caveats": ["By our own rule, a cell is partly crystallised if its cations' strongest Bragg peak is over half a perfect crystal's. Glassy ones have 0.15 to 0.4 of it, and some lie between.", "The hybrid's gaps of these glasses can miss those of real films by about 2 eV either way. Silica's is 9.9 eV against a measured 8.9 (Afanas'ev and Stesmans, 2000), and MgO's barriers on GaN are 2.3 eV for holes and 0.1 for electrons, against a measured 1.2 and 2.8 (Supardan and colleagues, 2019)."], "percent_of_stacks_with_a_gap": 100.0, "channel_gap_ev": 3.137, "values": {"electron_barrier_ev": 1.465, "hole_barrier_ev": 1.996, "insulator_gap_ev": 6.598, "density_g_cm3": 2.724, "optical_permittivity": 3.235}, "standard_errors_of_sampling": {"electron_barrier_ev": 0.176, "hole_barrier_ev": 0.165, "insulator_gap_ev": 0.131, "density_g_cm3": 0.046, "optical_permittivity": 0.053}, "partly_crystallised_but_counted_with_the_rest": {"stacks": "0 of 10", "cells_of_the_glass": "0 of 6"}, "definitions": "The barrier for holes is the channel's valence edge less the insulator's, and that for electrons is the insulator's conduction edge less the channel's. By our own rule, the glass's valence edge passes over one filled level for every 20 anions, which in oxides usually puts it 0.2 to 0.7 eV under the highest, and with nitrogen can put it further. Its conduction edge passes over up to as many empty levels that are spread over fewer than ten atoms.", "run_times": ["r²SCAN and HSE06 on the channel's crystal in our DFT code (8 atoms): 8 s on 16 vCPUs (Intel Xeon).", "melt, quench and vibrations of the glass with PET-MAD, 6 runs (121 atoms): 3,296 to 3,415 s each on 4 vCPUs (AMD EPYC).", "r²SCAN relaxation of the glass in our DFT code, 6 runs (121 atoms): 228 to 532 s each on 16 vCPUs (AMD EPYC).", "levels of the glass in our DFT code, once with HSE06 and twice with dielectric-dependent PBE0, 6 runs (121 atoms): 295 to 1,188 s each on 16 vCPUs (AMD EPYC, Intel Xeon).", "melt and quench of the insulator on the channel with PET-MAD, 10 runs (291 atoms): 1,593 to 5,458 s each on 16 vCPUs (AMD EPYC).", "r²SCAN relaxation of the stack in our DFT code, 10 runs (387 atoms): 239 to 724 s each on 16 vCPUs (AMD EPYC, Intel Xeon)."]}